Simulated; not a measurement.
{"formula": "UAs2", "space_group": "P4/nmm", "property": "surface energy and work function", "of": {"face": "(1 0 0)", "termination": "UAs2, with UAs2 at 2.04 Å beneath it as cut"}, "method": {"name": "r²SCAN on a slab", "program": "dft", "known_error": "In our r²SCAN tests on four faces of Fe and Ni, work functions were 0.25 to 1.0 eV too low, and Fe's mean surface energy matched measurement; other magnets' are untested."}, "notes": ["The slab was started in the crystal's magnetic order, and no other was tried at the face.", "Its f electrons can settle in other orbitals than the crystal's, which isn't checked directly. In our tests that moved a metal's surface energy by about 0.1 J/m², and made an oxide's far too high.", "The surface stress is rough: in our test on one face of a metal, it went from 0.8 to 1.9 N/m with the mesh and the thickness.", "The moments are sizes, for each element's outermost atoms, however deep those lie. Each is within a sphere whose radius is about 0.4 of its atom's shortest bond, so a change in that bond at the face changes the value by that alone.", "The cut breaks 18.5 U–As (2.90 to 3.10 Å) and 6.2 As–As (2.76 Å) bonds per nm², for the two new faces together.", "The slab is bare and stoichiometric. A learned potential (PET-OMat) chose its cut and starting positions, from which r²SCAN relaxed it. A reconstruction may have been missed, and no other thickness was tried.", "The values leave out spin–orbit coupling.", "The remaining notes are on the crystal's structure and ground state.", "A partly filled 5f shell has several states in r²SCAN, and a calculation can end in one that is up to 0.1 eV per atom above the lowest, with another gap and another ranking of the magnetic orders. In our tests, r²SCAN's volumes for metals with moments on uranium ran from 4% too small to 7% too large.", "DFT can miss strong correlation in the 5f bands of uranium, so the real states at the Fermi level may be quite different.", "r²SCAN can give a metal moments that are too large, or that the real one lacks, and can choose the wrong order."], "caution": "Some of these results are doubtful; see the notes after them.", "values": {"surface_energy_J_per_m2": 1.32, "work_function_eV": 4.14, "tensile_surface_stress_averaged_over_directions_N_per_m": 0.9, "outer_atoms_move_out_from_slab_middle_A": {"U": -0.19, "As": {"least": -0.19, "greatest": 0.03}}, "moment_within_spheres_of_topmost_atoms_μB": {"U": 2.1}, "their_moment_within_spheres_in_the_crystal_μB": {"U": 1.91}}, "structure": {"origin_choice": 2, "cell": {"a": 3.987, "c": 8.269}, "sites": [["U", "2c", 0.25, 0.25, 0.2823], ["As", "2a", 0.75, 0.25, 0], ["As", "2c", 0.25, 0.25, 0.6387]], "relaxed_in": "r²SCAN", "starting_structure": "a measured one from the Crystallography Open Database", "slab": {"atoms": 24, "thickness_A": 16.2, "surface_cell": {"a": 3.93, "b": 8.27, "gamma": 90.0}}}, "ground_state": {"method": "r²SCAN", "program": "dft", "energy_above_hull_meV_per_atom": 0, "magnetic_order": "antiferromagnetic"}, "notes_on_the_results": {"notes": ["Those differ slightly, which adds to the error of any difference between the runs, and can by itself fail a check.", "Another cut of this face gives 1.31 J/m².", "The remaining notes are on the crystal's structure and ground state.", "The ground state's moments on uranium are the spins alone, without the orbital moments that spin–orbit coupling brings. The real moments on uranium, and their order, may be quite different, and in many such metals they vanish.", "In its magnetic order, a distortion strains the crystal by up to 1.4% and shifts atoms by up to 0.05 Å, which is averaged out in the structure that is given."]}, "run_times": {"this_property": ["The learned potential PET-OMat, first guess at the structure, which DFT may not use (12 atoms): 10 s on 4 vCPUs (AMD EPYC).", "The learned potential PET-OMat, screening and relaxations of candidate slabs, 3 runs (at most 96 atoms): from 28 s (1 face) to 98 s (12 faces) on 16 vCPUs (AMD EPYC), summing to 2.7 min.", "r²SCAN relaxation in a fixed cell, 3 runs (spin-polarised, cell with vacuum): from 58 s (24 atoms, 50 k-points, 5 steps) to 3.9 min (36 atoms, 20 k-points, 11 steps) on 16 vCPUs (AMD EPYC), summing to 6.8 min.", "r²SCAN single point, 6 runs (spin-polarised): from 65 s (12 atoms, 784 k-points) to 3.2 min (36 atoms, 42 k-points, cell with vacuum) on 16 vCPUs (AMD EPYC), summing to 12 min.", "r²SCAN relaxation in a fixed cell (24 atoms, 50 k-points, spin-polarised, cell with vacuum, 6 steps): 26 min on 16 vCPUs (AMD EPYC).", "r²SCAN single point (24 atoms, 98 k-points, spin-polarised, cell with vacuum): 16 min on 16 vCPUs (AMD EPYC).", "Together these used 17 vCPU-hours.", "These runs were for 4 cuts of its faces together."]}}